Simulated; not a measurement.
{"formula": "NbOCl2", "space_group": "C2/m", "property": "effective masses", "method": {"name": "r²SCAN+rVV10 without spin–orbit coupling or phonons, as the bare bands' conductivity masses, averaged over each edge's carriers at 300 K", "program": "The DFT code and BoltzTraP2 26.3.1"}, "notes": ["The layers lie in the bc plane.", "A carrier's mass is the harmonic mean over directions.", "The distance to the next band is the least at one k-point, among the states within 0.1 eV of the edge.", "Coordinates of k are in the reciprocal axes of the conventional cell."], "caution": "Some of these results are doubtful; see the notes after them.", "structure": {"cell": {"a": 12.937, "b": 3.83, "c": 6.707, "beta": 105.64}, "sites": [["Nb", "4i", -0.0001, 0, 0.2187], ["O", "4i", 0.4976, 0, 0.2285], ["Cl", "4i", 0.1353, 0, 0.5687], ["Cl", "4i", 0.1562, 0, 0.0828]], "relaxed_in": "r²SCAN+rVV10", "starting_structure": "a calculated one from the Open Quantum Materials Database"}, "values": {"electron_mass_mₑ": 0.94, "electron_masses_by_direction_mₑ": {"along b": 0.42, "at 7° from the normal to the ab plane": 1.5, "at 7° from a": 6.0}, "electron_mass_within_layers_mₑ": 0.66, "electron_density_of_states_mass_mₑ": 1.4, "effective_density_of_conduction_states_at_300_K_per_cm3": 4.3e+19, "conduction_bottom_at": "zone-boundary point k = (1, 0, −0.5)", "distance_to_the_next_conduction_band_eV": 0.29, "hole_mass_mₑ": 21, "hole_masses_by_direction_mₑ": {"at 5° from the normal to the bc plane": 16, "at 5° from c": 24, "along b": 25}, "hole_mass_within_layers_mₑ": 24, "hole_density_of_states_mass_mₑ": 26, "effective_density_of_valence_states_at_300_K_per_cm3": 3.3e+21, "valence_top_at": "near k = (0.87, 0.38, 0.19)", "distance_to_the_next_valence_band_eV": 1.71}, "ground_state": {"method": "r²SCAN+rVV10", "program": "dft", "energy_above_hull_meV_per_atom": 0, "magnetic_order": "none"}, "notes_on_the_results": {"notes": ["The gap of these bands, 0.91 eV, is well under HSE06's with spin–orbit coupling, 1.64, so their edges may be other states than the real ones, or have other shapes.", "The remaining notes are on the crystal's structure and ground state.", "At its size, the gap in r²SCAN+rVV10 is typically 20 to 40% too narrow, by our tests, and can be under half the real one."], "on_the_method": {"known_error": "We have no test on bands as narrow as its holes', whose masses depend strongly on the functional, and whose real carriers often hop as small polarons."}}, "run_times": {"this_property": ["r²SCAN+rVV10 single point with band energies, 5 runs (8 atoms, 144 k-points): from 4 s (bands at 109 k-points) to 8 s (bands at 320 k-points) on 16 vCPUs, summing to 36 s.", "r²SCAN+rVV10 single point with band energies (8 atoms, 144 k-points, bands at 1 k-point): 7 s on 4 vCPUs (AMD EPYC).", "BoltzTraP2, band interpolation and Boltzmann transport (8 atoms, 3 bands, 613 irreducible k-points): 9 s on 4 vCPUs (Intel Xeon).", "Together these used 11 vCPU-minutes."]}}